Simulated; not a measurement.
{"formula": "MgSeO3", "space_group": "Pnma", "property": "point defect", "of": {"defect": "C on O's site", "site": ["O", "8d", 0.1825, 0.0787, 0.3619]}, "method": {"name": "r²SCAN supercell at one k-point, searched from several starting structures in PBEsol, relaxed in VASP, given its energies by single points in our DFT code, corrected for its size, and set against HSE06's band edges", "program": "VASP 6.6.1 for the supercells' structures, with our DFT code for their energies, our DFT code for the band edges and the permittivity, and pydefect 0.10.1 for the correction", "known_error": "Twenty-four acceptors' levels were 0.26 eV from measured ones on average, and mostly too deep; formation energies were 0.5 eV off for Schottky and Frenkel pairs, nearly all in halides, and a like calculation of neutral oxygen vacancies was 0.8 eV off. All those tests but the oxygen vacancies' had VASP's energies for the supercells, and not our DFT code's. The cells weren't relaxed again in our DFT code, which would usually change the energies only slightly. A capture's relaxation and emission peak are more sensitive to that."}, "notes": ["O₂ is taken as no richer than at 1000 K and 1 bar, and all else is at 0 K.", "The remaining notes are on the crystal's structure and ground state.", "A real form can lie above another if it is made at high pressure or temperature. DFT can also misrank two forms, as r²SCAN puts rutile above anatase, and hcp Co above bcc.", "The gap in r²SCAN is typically 20 to 30% too narrow, by our tests."], "caution": "Some of these results are doubtful; see the notes after them.", "values": {"host_band_gap_eV": 5.61, "stable_charges": null, "transition_levels": [{"charges": "+4/+2", "above_valence_band_eV": 1.56, "below_conduction_band_eV": 4.05}, {"charges": "+2/+1", "above_valence_band_eV": 1.9, "below_conduction_band_eV": 3.71}, {"charges": "+1/0", "above_valence_band_eV": null, "below_conduction_band_eV": null}, {"charges": "0/-1", "above_valence_band_eV": null, "below_conduction_band_eV": null}, {"charges": "-1/-2", "above_valence_band_eV": 2.93, "below_conduction_band_eV": 2.68}], "formation_energy_with_fermi_level_at_valence_band_top_eV": {"+4": null, "+3": 2.77, "+2": 4.13, "+1": 6.03, "0": null, "-1": 11.06, "-2": 13.99}, "formation_energy_with_fermi_level_in_mid_gap_eV": null, "growth_for_these_energies": {"favours_the_defect": "most", "chemical_potentials_from_elements_at_0_K_eV": {"C": -2.29, "O": -1.41}, "in_equilibrium_with": ["elemental Se", "solid MgO from the Materials Project", "solid MgCO₃ from the Materials Project"]}, "unpaired_electrons": {"+4": null, "+2": 0, "+1": 1, "0": 0, "-1": 1, "-2": 0}}, "structure": {"cell": {"a": 5.933, "b": 7.663, "c": 5.004}, "sites": [["Mg", "4a", 0, 0, 0], ["Se", "4c", 0.0224, 0.25, 0.4819], ["O", "4c", 0.0691, 0.25, 0.8208], ["O", "8d", 0.1825, 0.0787, 0.3619]], "relaxed_in": "r²SCAN", "starting_structure": "a calculated one from the Materials Project"}, "ground_state": {"method": "r²SCAN", "program": "our DFT code", "energy_above_hull_meV_per_atom": 37, "magnetic_order": "none"}, "notes_on_the_results": {"notes": ["Charges from +4 to −2 were calculated, in a supercell of 80 atoms whose images lie 10.0 Å apart. There, at one mean-value k-point, away from Γ, VASP relaxed 24 defect structures with PBEsol, and then, with r²SCAN, the best at each charge that the defect held. A relaxation stops, often at its first step in the second functional, once it is predicted to gain under 4 meV more in the first or 8 meV in the second, and that gain is counted. One that runs out of steps may have up to 50 meV left. The size correction (after Kumagai and Oba) uses a static permittivity of 7.2 to 10.6 by axis. Of two sites it is on the one that is lowest at a charge of −2, by 0.87 eV in PBEsol. Its other charges were started only there, and on another site its levels may differ.", "Aligned by the mean electrostatic potential, HSE06's valence-band top lies 0.59 eV below r²SCAN's, and its conduction-band bottom 0.39 eV above r²SCAN's, whose gap is 4.63 eV with the supercell's settings. Unless it is said below, a deep level stays put while those edges move, so its depth changes by that edge's shift.", "The formation energies and levels are from single points in our DFT code with r²SCAN, at the same k-point, on the structures that VASP relaxed: the perfect cell's and the defect's at charges of +4, +3, +2, +1, 0, −1 and −2, and also as the trapped hole distorts it. The elements' energies are our DFT code's too, as the chemical potentials are. The structures, the spins, the orbitals that decide which states count and the relaxation that follows a capture are VASP's. So are r²SCAN's own gap and band edges above, and the energy by which the perfect crystal traps a carrier, which therefore compares only roughly with the energies here.", "The level (+4/+2) takes more than one electron at once (negative U), and there the charge +3 lies 0.20 eV higher.", "At a charge of −2, it has 2 Se at 1.83 to 1.89 Å and 2 Mg at 2.20 to 2.27 Å, where O had 1 Se at 1.73 Å and 2 Mg at 2.09 to 2.19 Å, and one Se atom has moved 0.8 Å towards the defect's site. At a charge of −1, with one unpaired electron and 60% of the atoms' spin on one C, it has 1 Se at 1.79 Å and 2 Mg at 2.14 to 2.21 Å, where O had 1 Se at 1.73 Å and 2 Mg at 2.09 to 2.19 Å. At a charge of +1, with one unpaired electron and 62% of the atoms' spin on one C, it has 1 O at 1.42 Å, 1 Se at 1.91 Å and 1 Mg at 2.31 Å, where O had 1 Se at 1.73 Å and 2 Mg at 2.09 to 2.19 Å (of which 1 Mg is now 2.51 Å away), and lies 0.7 Å off the site, and one O atom has moved 0.8 Å towards the defect's site. At a charge of +2, it has 1 O at 1.26 Å and 1 Mg at 2.21 Å, where O had 1 Se at 1.73 Å and 2 Mg at 2.09 to 2.19 Å (of which 1 Mg is now 3.22 Å away and 1 Se is now 2.00 Å away), and lies 1.1 Å off the site, and one O atom has moved 0.7 Å towards the defect's site. At a charge of +4, it has 2 O at 1.25 to 1.29 Å, where O had 1 Se at 1.73 Å and 2 Mg at 2.09 to 2.19 Å (of which 2 Mg are now 2.64 to 3.97 Å away and 1 Se is now 2.02 Å away), and lies 1.8 Å off the site, and 2 Se atoms have moved 0.7 to 0.8 Å off their sites.", "The closed shell at a charge of 0 came out unstable beside a stable open one, from whose structure it wasn't started. So a lower form or spin of it may have been missed, and its energy and levels aren't settled. That charge may be the lowest in mid-gap, so the energy there isn't settled.", "These numbers aren't settled, and are only for information. With the Fermi level at the valence-band top, the formation energy came out at 8.66 eV at a charge of 0. Counted from the valence-band top, the runs put the level (+1/−1) at 2.52 eV.", "The size correction reaches 2.7 eV, so the energy at a charge of +4 and +3 is less sure. Its structure at a charge of 0 isn't described here, and may differ by bonds that are broken or made. No charge more positive than +4 was calculated, though it may reach one, so a level may be missing, and the formation energy too high. Only the nearest neighbours are listed, so longer bonds may be left out. HSE06 often makes so wide a gap too narrow, by a few tenths of an eV or, in the widest, by over 2 eV, so levels may lie further from one edge or both than is given, and one just inside the true gap may be missed. The edges' error also passes into the formation energies of charged states, and of those with a shallow or localised carrier.", "At one or more charges, the potentials at the distant atoms, on which the correction for the supercell's size is aligned, disagree among themselves. So that correction is unusually uncertain there, and the values that it's likeliest to spoil aren't given.", "With two or more holes, this defect may have a lower structure than the search found, since the atoms around it can then bond or move in more ways than were tried. So the values that this is likeliest to change aren't given, and the others are for the structures that were found.", "The remaining notes are on the crystal's structure and ground state.", "The crystal lies 37 meV per atom above another structure of this formula, one built by analogy with a form of NiSeO₃, in space group C2/c."]}, "run_times": {"this_property": ["Our DFT code, r²SCAN single point (20 atoms, 54 k-points): 10 s on 4 vCPUs (AMD EPYC).", "Our DFT code, HSE06 single point with band energies (20 atoms, 24 k-points, bands at 2 k-points): 53 s on 16 vCPUs (AMD EPYC).", "Our DFT code, r²SCAN single point with band energies (20 atoms, 96 k-points, bands at 4 k-points): 14 s on 4 vCPUs (AMD EPYC).", "Our DFT code, r²SCAN DFPT Γ-point phonons, permittivity and Born charges with their ground state (20 atoms, 54 k-points, further k-points of its own for the field's response): 34 s on 16 vCPUs (AMD EPYC).", "pydefect, finite-size charge corrections, 35 runs: 2 to 4 s each on 4 vCPUs, summing to 92 s.", "Our DFT code, r²SCAN single point, 9 runs (80 atoms, 1 k-point): from 35 s (charged cell) to 91 s (spin-polarised, charged cell) on 4 vCPUs (Intel Xeon), summing to 8.6 min.", "Our DFT code, r²SCAN single point with band energies (20 atoms, 96 k-points, bands at 14 k-points): 25 s on 4 vCPUs (Intel Xeon).", "Its runs, timed or not, include those on the perfect crystal, and any on an element, but not those behind its hull of competing phases."]}}